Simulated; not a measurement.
{"formula": "SrZnS2", "space_group": "Pnma", "property": "electric field gradients and quadrupole couplings", "method": {"name": "r²SCAN", "program": "dft", "known_error": "In our tests on 74 crystals, 83 quadrupole couplings of various elements lay typically 10% from the measured ones, and within 25% four times in five, though small ones can be far off."}, "notes": ["The gradients are for atoms at rest. Vzz is the tensor's principal value of largest size. A coupling is the size of eQVzz/h, for the isotope's tabulated quadrupole moment Q (Stone, IAEA, INDC(NDS)-0833, 2021). A site's number counts its element's sites in the structure's order.", "The remaining notes are on the crystal's structure and ground state.", "The gap in r²SCAN is typically 20 to 30% too narrow, by our tests."], "caution": "Some of these results are doubtful; see the notes after them.", "values": {"sites": {"Sr": {"Vzz_1e21_V_per_m2": -3.73, "asymmetry": 0.92, "isotope": "87Sr", "quadrupole_coupling_size_MHz": 27.5, "highest_NQR_line_MHz": 4.26}, "Zn": {"Vzz_1e21_V_per_m2": -6.01, "asymmetry": 0.04, "Vzz_axis": "towards a neighbouring S", "isotope": "67Zn", "quadrupole_coupling_size_MHz": 17.7, "highest_NQR_line_MHz": 5.32}, "S1": {"Vzz_1e21_V_per_m2": -3.68, "asymmetry": 0.28, "isotope": "33S", "quadrupole_coupling_size_MHz": 6.17, "highest_NQR_line_MHz": 3.13}, "S2": {"Vzz_1e21_V_per_m2": 6.91, "asymmetry": 0.01, "isotope": "33S", "quadrupole_coupling_size_MHz": 11.6, "highest_NQR_line_MHz": 5.79}}}, "structure": {"cell": {"a": 6.774, "b": 3.914, "c": 14.309}, "sites": [["Sr", "4c", 0.0612, 0.25, 0.161], ["Zn", "4c", 0.3823, 0.25, 0.9362], ["S", "4c", 0.2259, 0.25, 0.5247], ["S", "4c", 0.2493, 0.25, 0.7932]], "relaxed_in": "r²SCAN", "starting_structure": "a calculated one from the Alexandria database"}, "ground_state": {"method": "r²SCAN", "program": "dft", "energy_above_hull_meV_per_atom": 82, "magnetic_order": "none"}, "notes_on_the_results": {"notes": ["Among the atoms of Zn, Vzz lies along 2 different directions.", "Where the asymmetry is near 1, Vzz's sign and axis say little."]}, "run_times": {"this_property": ["r²SCAN single point with electric field gradients (16 atoms, 112 k-points): 20 s on 4 vCPUs (AMD EPYC)."]}}